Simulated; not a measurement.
{"formula": "BeO", "space_group": "P6_3mc", "property": "point defect", "of": {"defect": "Cu on Be's site"}, "method": {"name": "HSE06 supercell at one k-point, with the atoms relaxed from where r²SCAN left them after a search in PBEsol, and corrected for its size, with r²SCAN's changes of energy in a larger supercell of 224 atoms", "program": "VASP 6.6.1, with our DFT code for the band gap and the permittivities, and pydefect 0.10.1 for the correction", "known_error": "Only two deep acceptors' levels were checked, which were 0.06 and 0.13 eV deeper than measured; those tests had no larger supercell and no relaxation in the hybrid."}, "notes": ["Charges from +3 to −3 were calculated, in a supercell of 104 atoms whose images lie 9.7 Å apart. There, at one mean-value k-point, away from Γ, VASP relaxed 28 defect structures with PBEsol, and then, with r²SCAN, the best at each charge that the defect held. A relaxation stops, often at its first step in the second functional, once it is predicted to gain under 4 meV more in the first or 8 meV in the second, and that gain is counted. One that runs out of steps may have up to 50 meV left. The size correction (after Kumagai and Oba) uses a static permittivity of 6.7 to 7.5 by axis.", "VASP then relaxed the perfect cell and eight of the defect's structures in HSE06, on the same lattice. The perfect cell's atoms hardly moved. The valence-band top is the perfect cell's highest level, moved by r²SCAN's step from its k-point to the true top, and the gap of 9.6 eV is HSE06's by our DFT code.", "Each charge's spin was chosen in PBEsol, at a k-point that splits degenerate levels, so a higher one may be the true one. Only the nearest neighbours are listed, so longer bonds may be left out.", "The remaining notes are on the crystal's structure and ground state.", "The gap in r²SCAN is typically 20 to 30% too narrow, by our tests."], "caution": "Some of these results are doubtful; see the notes after them.", "structure": {"cell": {"a": 2.691, "c": 4.37}, "sites": [["Be", "2b", "1/3", "2/3", 0], ["O", "2b", "1/3", "2/3", 0.3777]], "relaxed_in": "r²SCAN", "starting_structure": "a measured one from the Crystallography Open Database"}, "values": {"host_band_gap_eV": 9.57, "stable_charges": [1, 0, -1, -3], "transition_levels": [{"charges": "+1/0", "above_valence_band_eV": 1.06, "below_conduction_band_eV": 8.52}, {"charges": "0/-1", "above_valence_band_eV": 4.13, "below_conduction_band_eV": 5.45}, {"charges": "-1/-3", "above_valence_band_eV": 9.35, "below_conduction_band_eV": 0.23}], "capture_of_a_carrier": {"charge_before": 0, "captures": "electron", "zero_phonon_line_eV": 5.45, "relaxation_energy_eV": 1.05, "mean_phonon_energy_meV": 109, "huang_rhys_factor": 9.6, "classical_barrier_to_nonradiative_capture_eV": 4.62, "emission_peak_if_radiative_eV": 4.4, "emission_width_at_300_K_eV": 0.81}}, "ground_state": {"method": "r²SCAN", "program": "our DFT code", "energy_above_hull_meV_per_atom": 0, "magnetic_order": "none"}, "notes_on_the_results": {"notes": ["With r²SCAN, VASP also relaxed the states that are stable or nearly so in a larger supercell, of 224 atoms whose images lie 12.5 Å apart, and corrected them likewise. That changed their energies by −0.09 eV at +2, −0.03 eV at +1, −0.05 eV at 0, −0.09 eV at −1, −0.17 eV at −2 and −0.30 eV at −3. HSE06 wasn't run in that cell, and its energies at those charges are given the same changes. A still larger cell might move a level by up to as much again, either way.", "As the Fermi level rises through the gap, the defect's charge goes from +1 to 0, then −1, then −3. (+1/0) lies 1.06 eV above the valence-band top and 8.52 eV below the conduction-band bottom. (0/−1) lies 4.13 eV above the valence-band top and 5.45 eV below the conduction-band bottom. (−1/−3) lies 9.35 eV above the valence-band top and 0.23 eV below the conduction-band bottom. It takes more than one electron at once (negative U), and there the charge −2 lies 0.62 eV higher.", "Counting from the valence-band top, the study from r²SCAN's energies, in the same gap, has (+2/+1) at 0.30 eV; (+1/0) at 1.72 eV; (0/−1) at 4.15 eV; (−1/−3) at 9.34 eV.", "At a charge of −1, it has 4 O at 1.92 to 1.95 Å, where Be had 4 O at 1.64 Å. At a charge of 0, with one unpaired electron and 79% of the atoms' spin on one Cu, it has 4 O at 1.85 to 1.89 Å, where Be had 4 O at 1.64 Å. At a charge of −3, it has 4 O at 1.96 to 2.33 Å and 2 Be at 2.11 to 2.18 Å, where Be had 4 O at 1.64 Å, and 2 O atoms have moved 0.7 to 0.8 Å away from the defect's site. At a charge of +1, with two unpaired electrons and 53% of the atoms' spin on one Cu, it has 4 O at 1.82 to 1.86 Å, where Be had 4 O at 1.64 Å.", "The defect's own relaxation in HSE06 gained 0.12 eV at +3, 0.03 eV at +2, 0.01 eV at +1, 0.01 eV at 0, 0.01 eV at −1, 0.05 eV at −2 and 0.02 eV at −3.", "At a charge of 0 the defect can capture an electron from the conduction-band bottom, which frees 5.45 eV. The atoms then move, by 1.1 amu^½ Å in mass-weighted distance, and give 1.05 eV to phonons, so the emission peaks at 4.40 eV. Of that relaxation, 0.43 eV is the correction for the cell's size, mostly for the ions' polarisation beyond it. The motion and its forces are only those within the cell. By the forces that set off that motion, the phonons' mean energy is 109 meV, and so the Huang–Rhys factor is 9.6. That makes the band 0.80 eV wide at half its height in the cold, and 0.81 eV at 300 K. The two states' parabolas cross 4.6 eV up, which is the classical barrier to capture without light. Any error in HSE06's gap passes into these energies. Stiff modes rule the phonons' mean energy, so the Huang–Rhys factor is a lower bound. In our one test, HSE06 put the emission of C in GaN 0.6 eV too low.", "At a charge of +1 at least one starting structure didn't settle, or rearranged the whole cell, and is left out. Where Cu has a partly filled d or f shell, its levels are less sure, since its starting structures and spins are r²SCAN's, and a hybrid too can misplace such a shell. That near the conduction-band bottom, and at so high a charge, (−1/−3) may not lie in the gap at all, given the error of the correction for the cell's size.", "HSE06 often makes so wide a gap too narrow, by a few tenths of an eV or, in the widest, by over 2 eV, so levels may lie further from one edge or both than is given, and one just inside the true gap may be missed."]}, "run_times": {"this_property": ["Our DFT code, r²SCAN single point (4 atoms, 486 k-points): 7 s on 4 vCPUs (Intel Xeon Platinum 8259CL).", "Our DFT code, HSE06 single point (4 atoms, 245 k-points): 2 s on 16 vCPUs (AMD EPYC).", "Our DFT code, r²SCAN single point with band energies (4 atoms, 847 k-points, bands at 4 k-points): 4 s on 4 vCPUs (AMD EPYC).", "Our DFT code, r²SCAN DFPT Γ-point phonons, permittivity and Born charges with their ground state (4 atoms, 486 k-points, 486-point k-mesh for the density and further k-points of its own for the field's response): 9 s on 4 vCPUs (AMD EPYC).", "pydefect, finite-size charge corrections, 55 runs: 2 to 4 s each on 4 vCPUs, summing to 2.1 min.", "Its runs, timed or not, include those on the perfect crystal, and the semilocal search for the defect's structures."]}}